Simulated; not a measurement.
{"formula": "Pt9AuGa2", "space_group": "P4/mmm", "property": "Mössbauer parameters", "of": {"nucleus": "197Au"}, "method": {"name": "r²SCAN", "program": "dft", "known_error": "Those of linear gold(I) were 11 to 38% too small, and those of square-planar gold(III) up to 1.9 mm/s off, most of all where the measured one is near zero."}, "notes": ["Spin–orbit coupling is left out, which can move the gradients at and beside Pt and Au. In our tests it moved some heavy elements' by next to nothing, and Bi's in Bi₂Se₃ by over half."], "values": {"sites": {"Au": {"isomer_shift_mm_per_s": null, "quadrupole_splitting_mm_per_s": 0.22, "Vzz_1e21_V_per_m2": 2.03, "asymmetry": 0, "Vzz_axis": "along c"}}}, "structure": {"cell": {"a": 3.925, "c": 11.864}, "sites": [["Pt", "1a", 0, 0, 0], ["Pt", "2e", 0, 0.5, 0.5], ["Pt", "2g", 0, 0, 0.3387], ["Pt", "4i", 0, 0.5, 0.1753], ["Au", "1c", 0.5, 0.5, 0], ["Ga", "2h", 0.5, 0.5, 0.331]], "relaxed_in": "r²SCAN", "starting_structure": "a calculated one from the Alexandria database"}, "ground_state": {"method": "r²SCAN", "program": "dft", "energy_above_hull_meV_per_atom": 49, "magnetic_order": "none"}, "notes_on_the_results": {"notes": ["The parameters are for atoms at rest. Velocities are for the γ ray of 77.3 keV. The splitting has the sign of eQVzz, for the ground level's tabulated quadrupole moment Q of +547 mb (Stone, IAEA, INDC(NDS)-0833, 2021).", "At Au the isomer shift comes out as +0.15 mm/s.", "At Au, a coarser mesh of k-points changes the quadrupole splitting by 0.04 mm/s.", "By Löwdin's projections in the DFT code, Au's d orbitals hold 9.64 electrons, and dxy + dx²−y² − (dxz + dyz)/2 − dz² is −0.03, with z along the axis of Vzz. These counts move charge from anions to cations, so they compare only between sites with like neighbours, and to about 0.03 electron. A positive imbalance makes Vzz more positive, but uneven p orbitals, which aren't counted, often outweigh it.", "The isomer shift is against a source in Pt, from the density at the nucleus by a straight line that is fitted to the measured shifts of 12 sites. It misses those by nearly a fifth of their range, so the shift isn't given as a value."]}, "run_times": {"this_property": ["r²SCAN single point with electric field gradients (12 atoms, 1,014 k-points): 1.7 min on 4 vCPUs (Intel Xeon).", "r²SCAN single point with electric field gradients on a coarser k-mesh as a check (12 atoms, 486 k-points): 45 s on 4 vCPUs (Intel Xeon).", "r²SCAN single point (12 atoms, 486 k-points): 46 s on 4 vCPUs (Intel Xeon).", "Together these used 13 vCPU-minutes."]}}